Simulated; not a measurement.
{"material": "amorphous AlN", "defect": "Al vacancy", "method": "These results are calculated by density functional theory, in the hybrid HSE06 unless a key names another functional. The film is modelled by 6 periodic cells, with no surface, which were chosen from 12 for a low energy and a wide gap. First the learned potential PET-MAD-S 1.6 quenched them from the melt at about 100 K/ps, with springs to keep hot anions from pairing. r²SCAN then aged each by keeping whichever of over 100 local disturbances lowered it, and r²SCAN+rVV10 relaxed it to zero stress. Plain r²SCAN then relaxed its atoms once more. Each site is a random Al atom of a cell. The film only relaxes about the defect, and isn't melted or annealed with it. The search can move the defect by a bond or more, and to another place at each charge. Our plane-wave PAW DFT code relaxed each charge at fixed volume and spin, first in r²SCAN (500 eV) from distorted starts and from the neighbouring charges' structures, and then in HSE06 (450 eV) from the best of those, at the k-point (¼, ¼, ¼), with Γ too for the band edges. Spin–orbit coupling and zero-point motion are left out. Charged cells have Kumagai and Oba's correction, and vertical levels that of Gake et al., both in our own code, with the film's dielectric constants from perturbation theory in r²SCAN, at Γ in one to three of its cells. A carrier that is trapped away from the defect gets a point charge of its own, even in a neutral cell. Where such a neutral has one pair and no spin, the defect's point charge is shifted by the dipole of the ions' moves. With a distant carrier the correction is rough, and can be off by more than the error stated below.", "known_error": "In our tests, mostly on vacancies, H and main-group guests in oxides and nitrides, a site's thermodynamic level in HSE06 moved by 0.05 eV in VASP at the same structures (root mean square), by 0.2 in a cell four times as large, and by 0.2 with 60% more starts, which moved a mean of six sites by 0.1. Most hardly moved, and a few by 1 eV or more. Those starts moved HSE06's vertical levels by 0.4 eV, and formation energies in both HSE06 and r²SCAN by 0.2, apart from two sites in Si₃N₄. Where we compared them, HSE06's gaps of such cells lay from about 1.5 eV under measured ones (SiO₂ and AlN) to about 1 over (Nb₂O₅), so whether a level near an edge is in a real film's gap isn't settled.", "check_against_measurements": "We found no measured level of an identified defect in an amorphous nitride. In HSE06, eleven vertical levels in amorphous oxides were 0.9 eV from measured absorption, photoemission and detrapping energies (root mean square), which misses our bar of 0.6, though an absorption also has the attraction that these leave out. The error in a change was 1.2 eV, against 2.1 for predicting none. HSE06's thermodynamic levels in two silicate glasses failed against redox potentials in melts: under 80% of pairs were in order, and changes were worse than predicting none. A melt compensates each charge and these cells don't, and the errors follow the defect's charge, by about 1 eV for each unit.", "definitions": "A level is the Fermi level at which two relaxed charges are equal in energy, whatever barrier lies between them. A vertical level keeps the atoms of its first charge, and has no attraction between electron and hole. Each method's edges are its own highest filled and lowest empty levels of the same cell with nothing added. They can be tail states, and they and the film's own traps can lie on the miscoordinated atoms that a fast quench leaves. U is the level at which a charge gains an electron less that at which it loses one. It is given only at sites where every carrier is on or beside the defect, so its mean needn't be the difference of the mean levels. A carrier counts as spread if under about half of it lies in a sphere of 15 atoms' volume. So small a cell can't hold a shallow, hydrogen-like state. A state with no unpaired electron is spin-restricted. Each method has its own state of each charge, which is the lowest that it found before any correction, except that one with a spread carrier has to be 0.7 eV lower to count, and one with a carrier trapped elsewhere 0.5 eV. Charges that weren't tried can be lower, as the film itself can trap further carriers. A bond is any contact within 0.45 Å of the covalent radii's sum that no third atom bridges at over 80°. But two cations, or two anions, that have two N or O neighbours in common count as bonded only if they share a filled orbital near the gap. Formation energies have the Fermi level at the method's own valence edge, and exchange atoms with fcc Al. They leave out what the glass itself gained, where undoing the defect shows a gain. An atom's spin or share is that in its Voronoi cell. Where a state lists contacts between the film's cations, two that have an N or O neighbour in common appear only if they share a filled orbital near the gap. A real bond can be missing from that list.", "charges_tried": ["−1", "−2", "−3"], "site": "5 of 6", "place_angstrom": [7.8, 8.93, 8.92], "bonds_of_the_Al_that_was_there_in_r2scan": "N at 1.85, N at 1.87, N at 1.87, N at 1.95 Å", "the_host_cells_atoms_by_number_of_bonds_in_r2scan": {"Al": {"3": 2, "4": 50, "5": 2}, "N": {"3": 3, "4": 48, "5": 3}}, "structure_before_relaxing_made_from_the_r2scan_host": {"lattice_angstrom": [[10.479, -0.015, 0.032], [-0.015, 10.631, 0.062], [0.032, 0.062, 10.522]], "positions_angstrom": {"Al1": [3.15, 1.69, 5.89], "Al2": [1.75, 6.84, 5.74], "Al3": [10.29, 4.78, 3.6], "Al4": [6.52, 10.63, 10.24], "Al5": [8.08, 7.09, 2.48], "Al6": [2.25, 2.77, 8.8], "Al7": [0.48, 4.71, 6.62], "Al8": [5.97, 8.87, 3.47], "Al9": [9.98, 8.97, 7.02], "Al10": [8.47, 1.55, 9.95], "Al11": [3.83, 9.45, 5.52], "Al12": [2.97, 8.74, 2.9], "Al13": [4.85, 1.46, 7.86], "Al14": [4.55, 6.6, 1.9], "Al15": [8.0, 0.51, 7.07], "Al16": [7.97, 5.59, 5.41], "Al17": [8.32, 9.63, 1.28], "Al18": [0.63, 9.84, 2.33], "Al19": [9.01, 6.24, 8.34], "Al20": [2.17, 10.35, 8.19], "Al21": [5.87, 0.84, 5.16], "Al22": [10.29, 8.22, 10.36], "Al23": [2.81, 4.69, 3.76], "Al24": [1.4, 5.69, 9.27], "Al25": [7.61, 2.98, 6.95], "Al26": [4.69, 9.55, 8.3], "Al27": [9.5, 5.53, 0.59], "Al28": [3.67, 4.59, 6.86], "Al29": [9.61, 3.19, 1.52], "Al30": [6.46, 1.45, 2.33], "Al31": [1.29, 6.65, 1.68], "Al32": [5.45, 3.51, 4.5], "Al33": [6.77, 8.62, 6.18], "Al34": [0.27, 1.67, 6.6], "Al35": [8.44, 10.18, 4.32], "Al36": [1.11, 10.14, 5.19], "Al37": [10.3, 7.6, 4.13], "Al38": [8.29, 2.49, 4.54], "Al39": [2.15, 4.25, 1.29], "Al40": [4.29, 5.2, 9.83], "Al41": [3.2, 1.28, 3.08], "Al42": [3.3, 7.14, 7.7], "Al43": [6.4, 7.1, 0.09], "Al44": [0.46, 1.57, 3.57], "Al45": [6.67, 4.56, 1.71], "Al46": [0.76, 0.87, 0.32], "Al47": [4.6, 3.0, 1.59], "Al48": [9.87, 3.48, 9.01], "Al49": [4.78, 6.69, 4.98], "Al50": [6.12, 6.61, 7.74], "Al51": [3.08, 8.1, 10.41], "Al52": [7.17, 4.3, 9.81], "Al53": [3.65, 0.27, 0.32], "N54": [0.52, 8.19, 5.66], "N55": [8.35, 9.56, 6.15], "N56": [5.46, 4.02, 0.19], "N57": [6.38, 1.46, 6.85], "N58": [1.44, 0.96, 2.08], "N59": [7.03, 8.83, 0.12], "N60": [2.55, 4.32, 9.96], "N61": [4.51, 6.86, 0.05], "N62": [4.45, 1.88, 4.63], "N63": [1.21, 5.18, 4.79], "N64": [0.7, 3.12, 7.72], "N65": [4.61, 1.12, 1.71], "N66": [10.1, 2.3, 10.51], "N67": [3.46, 7.63, 5.92], "N68": [1.12, 8.05, 2.85], "N69": [10.17, 9.85, 0.72], "N70": [7.52, 0.82, 0.94], "N71": [9.23, 7.23, 1.07], "N72": [8.23, 4.23, 0.87], "N73": [10.2, 10.42, 3.93], "N74": [2.76, 10.07, 4.18], "N75": [8.03, 3.07, 8.78], "N76": [2.99, 3.21, 2.56], "N77": [7.16, 3.85, 5.32], "N78": [7.3, 1.01, 3.95], "N79": [6.04, 3.28, 2.76], "N80": [4.96, 0.36, 9.4], "N81": [1.91, 5.82, 7.39], "N82": [6.17, 8.52, 7.93], "N83": [3.09, 8.7, 8.66], "N84": [1.46, 1.66, 5.15], "N85": [6.47, 6.35, 1.88], "N86": [8.98, 1.88, 6.21], "N87": [9.02, 6.21, 3.88], "N88": [6.53, 6.78, 5.82], "N89": [3.71, 0.08, 6.93], "N90": [3.1, 9.31, 1.16], "N91": [3.58, 2.82, 7.44], "N92": [2.9, 5.79, 2.19], "N93": [2.22, 0.99, 9.6], "N94": [9.24, 5.37, 6.74], "N95": [5.63, 9.62, 5.1], "N96": [1.43, 7.2, 10.4], "N97": [7.24, 6.08, 9.14], "N98": [9.44, 8.08, 8.59], "N99": [7.76, 8.91, 3.01], "N100": [4.2, 4.88, 5.02], "N101": [8.02, 0.14, 8.86], "N102": [0.66, 10.47, 7.12], "N103": [4.56, 7.74, 3.34], "N104": [0.38, 4.84, 1.72], "N105": [4.53, 5.74, 8.02], "N106": [10.12, 5.24, 9.42], "N107": [9.69, 2.97, 3.39]}}, "gap_in_hse06_ev": 3.39, "gap_in_r2scan_ev": 2.66, "levels": [{"charges": "−1/−2", "above_valence_edge_in_hse06_ev": 2.15, "below_conduction_edge_in_hse06_ev": 1.24, "above_valence_edge_in_r2scan_ev": 1.33}, {"charges": "−2/−3", "above_valence_edge_in_hse06_ev": 2.07, "below_conduction_edge_in_hse06_ev": 1.32, "above_valence_edge_in_r2scan_ev": 1.6}, {"charges": "−1/−3", "above_valence_edge_in_hse06_ev": 2.11, "below_conduction_edge_in_hse06_ev": 1.28, "above_valence_edge_in_r2scan_ev": 1.47}], "vertical_levels": [{"from_charge": "−2", "to_charge": "−1", "above_valence_edge_in_hse06_ev": 0.71, "below_conduction_edge_in_hse06_ev": 2.68}, {"from_charge": "−2", "to_charge": "−3", "above_valence_edge_in_hse06_ev": 3.33, "below_conduction_edge_in_hse06_ev": 0.06}, {"from_charge": "−3", "to_charge": "−2", "above_valence_edge_in_hse06_ev": 1.16, "below_conduction_edge_in_hse06_ev": 2.23}], "u_by_charge_in_hse06_ev": {"−2": -0.08}, "states_in_hse06": [{"charge": "−1", "unpaired_electrons": 0, "carriers": "on or beside the defect", "lowest_of_the_charges_tried_at_fermi_levels": "below 2.11 eV", "formation_energy_in_r2scan_ev": 5.97, "correction_included_in_hse06_ev": 0.29, "Al_atoms_that_moved_over_1.2_angstrom_and_may_have_moved_the_defect": 1, "new_bonds_between_anions": ["N59–N71 at 1.58 Å"], "other_minima": [{"uncorrected_energy_over_this_in_hse06_ev": 0.68, "unpaired_electrons": 2}], "unpaired_electrons_tried_in_either_method": [0, 2], "starts": {"HSE06": 3, "r²SCAN": 35}, "largest_force_ev_per_angstrom": 0.019, "relaxed_positions_of_atoms_that_moved_over_0.15_angstrom": {"Al3": [10.21, 4.74, 3.43], "Al4": [7.91, 8.94, 8.96], "Al10": [8.3, 1.41, 9.83], "Al17": [8.34, 9.86, 1.28], "Al26": [4.83, 9.58, 8.46], "Al29": [9.01, 2.59, 1.47], "Al31": [1.44, 6.71, 1.67], "Al37": [10.46, 7.3, 4.16], "Al43": [6.46, 6.93, 0.04], "Al53": [3.83, 0.26, 0.3], "N59": [7.77, 8.27, 0.25], "N63": [1.12, 5.33, 4.69], "N70": [7.79, 1.06, 1.15], "N71": [8.9, 7.3, 0.8], "N82": [6.27, 8.47, 8.05], "N101": [8.37, 0.02, 8.75], "N104": [0.4, 5.14, 1.71]}}, {"charge": "−2", "unpaired_electrons": 1, "carriers": "on or beside the defect", "formation_energy_in_r2scan_ev": 7.3, "correction_included_in_hse06_ev": 0.96, "Al_atoms_that_moved_over_1.2_angstrom_and_may_have_moved_the_defect": 1, "atoms_with_most_spin": [{"atom": "N59", "spin": 0.56, "from_where_the_vacancy_was_made_angstrom": 1.9, "bonds": "Al at 1.83, Al at 1.84, Al at 1.86 Å"}, {"atom": "N71", "spin": 0.37, "from_where_the_vacancy_was_made_angstrom": 3.4, "bonds": "Al at 1.83, Al at 1.84, Al at 1.86 Å"}], "other_minima": [{"uncorrected_energy_over_this_in_hse06_ev": 0.31, "unpaired_electrons": 1}], "unpaired_electrons_tried_in_either_method": [1], "starts": {"HSE06": 3, "r²SCAN": 19}, "largest_force_ev_per_angstrom": 0.004, "relaxed_positions_of_atoms_that_moved_over_0.15_angstrom": {"Al3": [10.23, 4.71, 3.44], "Al4": [7.83, 9.04, 8.96], "Al10": [8.3, 1.43, 9.81], "Al17": [8.27, 9.85, 1.25], "Al26": [4.82, 9.6, 8.44], "Al27": [9.53, 5.35, 0.63], "Al29": [9.01, 2.58, 1.46], "Al37": [10.45, 7.29, 4.16], "Al53": [3.84, 0.25, 0.29], "N59": [7.32, 8.66, 0.18], "N63": [1.13, 5.33, 4.71], "N70": [7.79, 1.09, 1.13], "N71": [9.14, 7.12, 0.97], "N84": [1.49, 1.84, 5.1], "N101": [8.43, 0.08, 8.67], "N104": [0.47, 5.03, 1.75]}}, {"charge": "−3", "unpaired_electrons": 0, "lowest_of_the_charges_tried_at_fermi_levels": "above 2.11 eV", "formation_energy_in_r2scan_ev": 8.9, "correction_included_in_hse06_ev": 1.9, "Al_atoms_that_moved_over_1.2_angstrom_and_may_have_moved_the_defect": 1, "unpaired_electrons_tried_in_either_method": [0], "starts": {"HSE06": 2, "r²SCAN": 11}, "largest_force_ev_per_angstrom": 0.011, "relaxed_positions_of_atoms_that_moved_over_0.15_angstrom": {"Al3": [10.22, 4.68, 3.45], "Al4": [7.78, 9.07, 9.01], "Al10": [8.29, 1.43, 9.8], "Al17": [8.21, 9.83, 1.22], "Al26": [4.83, 9.6, 8.48], "Al27": [9.58, 5.3, 0.65], "Al29": [9.01, 2.58, 1.46], "Al36": [1.07, 9.97, 5.16], "Al37": [10.43, 7.28, 4.18], "Al53": [3.84, 0.25, 0.29], "N59": [7.22, 8.73, 0.18], "N63": [1.12, 5.32, 4.72], "N70": [7.79, 1.1, 1.13], "N71": [9.47, 7.03, 1.15], "N84": [1.49, 1.87, 5.09], "N101": [8.44, 0.09, 8.66], "N107": [9.59, 2.89, 3.29]}}]}